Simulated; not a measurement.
{"material": "amorphous Hf₀.₈La₀.₂O₁.₉ on Si", "family": "amorphous insulators on silicon, germanium and other cubic channels", "design": {"channel": "Si", "host": "Hf", "guest": "La", "share": 0.2, "nitrogen": 0}, "what": "one periodic stack of amorphous Hf₀.₈La₀.₂O₁.₉ and Si(001), with two interfaces", "formula": "Hf32La8O92Si88", "method": "A stack is periodic, with two abrupt interfaces on Si(001), and has no native oxide, interlayer, hydrogen or fixed charge. The insulator has just enough extra anions to take the electrons of the faces' cut bonds. The insulator was melted and quenched between the faces by the learned potential PET-MAD, with every mass set to 25 u, under restraints that keep the channel whole, its back bonds free of anions, the anions apart and the film unpolarised. Then r²SCAN relaxed it for up to about eight steps at one k-point, with the channel's inner planes held, and lined up the two sides by the potentials at their atoms. The insulator's edges are medians over 6 cells of the glass alone, which PET-MAD quenched and r²SCAN relaxed. They are from PBE0 with 1/ε∞ of exact exchange, in one snapshot of PET-MAD's zero-point and 300 K vibrations. The channel's edges are HSE06's at r²SCAN's lattice, with the valence edge raised as spin–orbit coupling raises r²SCAN's. The code is our DFT code, but for the channel's lattice and spin–orbit shift and the glass's ε∞, which are VASP's.", "check_against_measurements": {"summary": "This method failed its check, against internal photoemission from one group on 12 channels and photoemission from seven groups on silicon. Between channels, a change in the insulator's conduction edge over the channel's valence edge was 0.68 eV off (root mean square), where 0.5 was allowed and predicting no change gives 0.70. A change of insulator was 0.69 eV off for electrons, against 0.64, and 0.87 for holes, against 0.92. Without silica, both were about twice as far off as predicting no change. Against internal photoemission, the conduction edges of insulators other than silica lay 0.5 eV too low on silicon, on average, and 0.5 eV too high on germanium. Barriers for holes were 0.7 eV too high on average, and Al₂O₃'s and HfO₂'s on silicon 0.9 to 2.3 eV too high. Nine of the alloy channels weren't compared, SiGe among them. The channel's gap, which the barrier for electrons subtracts, is unchecked, as are the density, the permittivity and the bonds.", "properties": {}}, "caveats": ["The potential feels no long-range field, and it sets where the ions near the interface end up, and so the interface's dipole. Melting eight pairs again in r²SCAN moved their mean barriers by up to 0.7 eV, and the standard errors leave that out.", "A stack has a gap if r²SCAN gives it over 0.3 eV at its one k-point. The others are averaged in, and the mean is unsound if they are the majority.", "By our own rule, a cell is partly crystallised if its cations' strongest Bragg peak is over half a perfect crystal's. Glassy ones have 0.15 to 0.4 of it, and some lie between.", "The hybrid's gaps of these glasses can miss those of real films by about 2 eV either way. Silica's is 9.9 eV against a measured 8.9 (Afanas'ev and Stesmans, 2000)."], "against_photoemission": "This very pair wasn't compared. In the check's HfO₂ on Si, the insulator's conduction edge over the channel's valence edge is 0.65 eV below the median of 3 series of measurements (whose values span 0.1 eV), and the barrier for holes is 1.12 eV above the median of 6 series of measurements (whose values span 0.6 eV). In the check's Hf₀.₉Si₀.₁O₂ on Si, the insulator's conduction edge over the channel's valence edge is 0.25 eV below one group's measured value, and the barrier for holes is 0.63 eV above one group's measured value. This design may miss by another amount.", "this_stack": {"electron_barrier_ev": 1.629, "hole_barrier_ev": 3.484, "r2scan_gap_at_one_k_point_ev": 1.106}, "mean_of_all_stacks": {"electron_barrier_ev": 1.648, "hole_barrier_ev": 3.462, "percent_with_a_gap": 100.0}, "partly_crystallised": false, "strongest_bragg_peak_of_the_cations": 0.338, "mean_atom_of_the_channel_faces": {"bonds_to_insulator_anions": 2.062, "bonds_to_insulator_cations": 0.0, "bonds_along_the_face": 0.0, "share_with_under_four_bonds": 0.0}, "largest_force_left_ev_angstrom": 0.084, "quench_ps": 14.1, "structure_from_learned_potential": {"lattice_angstrom": [[10.88, 0.0, 0.0], [0.0, 10.88, 0.0], [0.0, 0.0, 31.19]], "sites_fractional": [["Si", 0.0242, 0.0276, 0.4386], ["Si", 0.225, 0.239, 0.4373], ["Si", 0.9761, 0.4842, 0.4333], ["Si", 0.285, 0.7476, 0.438], ["Si", 0.4661, 0.983, 0.4429], ["Si", 0.7742, 0.2754, 0.441], ["Si", 0.528, 0.5182, 0.4318], ["Si", 0.7372, 0.7184, 0.4419], ["Si", 0.1219, 0.3765, 0.3918], ["Si", 0.3698, 0.1244, 0.3953], ["Si", 0.1287, 0.8683, 0.3988], ["Si", 0.3876, 0.6255, 0.3884], ["Si", 0.6333, 0.3705, 0.3925], ["Si", 0.8789, 0.1305, 0.3951], ["Si", 0.6271, 0.8789, 0.4016], ["Si", 0.8698, 0.6247, 0.391], ["Si", 0.9991, 0.2506, 0.3483], ["Si", 0.2473, 0.9965, 0.3509], ["Si", 0.0019, 0.7522, 0.351], ["Si", 0.2511, 0.501, 0.349], ["Si", 0.4994, 0.2476, 0.3508], ["Si", 0.7501, 0.0009, 0.353], ["Si", 0.5098, 0.7595, 0.3494], ["Si", 0.7484, 0.4988, 0.3475], ["Si", 0.125, 0.125, 0.3052], ["Si", 0.375, 0.375, 0.3052], ["Si", 0.125, 0.625, 0.3052], ["Si", 0.375, 0.875, 0.3052], ["Si", 0.625, 0.125, 0.3052], ["Si", 0.875, 0.375, 0.3052], ["Si", 0.625, 0.625, 0.3052], ["Si", 0.875, 0.875, 0.3052], ["Si", 0.0, 0.0, 0.2616], ["Si", 0.25, 0.25, 0.2616], ["Si", 0.0, 0.5, 0.2616], ["Si", 0.25, 0.75, 0.2616], ["Si", 0.5, 0.0, 0.2616], ["Si", 0.75, 0.25, 0.2616], ["Si", 0.5, 0.5, 0.2616], ["Si", 0.75, 0.75, 0.2616], ["Si", 0.125, 0.375, 0.218], ["Si", 0.375, 0.125, 0.218], ["Si", 0.125, 0.875, 0.218], ["Si", 0.375, 0.625, 0.218], ["Si", 0.625, 0.375, 0.218], ["Si", 0.875, 0.125, 0.218], ["Si", 0.625, 0.875, 0.218], ["Si", 0.875, 0.625, 0.218], ["Si", 0.0, 0.25, 0.1744], ["Si", 0.25, 0.0, 0.1744], ["Si", 0.0, 0.75, 0.1744], ["Si", 0.25, 0.5, 0.1744], ["Si", 0.5, 0.25, 0.1744], ["Si", 0.75, 0.0, 0.1744], ["Si", 0.5, 0.75, 0.1744], ["Si", 0.75, 0.5, 0.1744], ["Si", 0.125, 0.125, 0.1308], ["Si", 0.375, 0.375, 0.1308], ["Si", 0.125, 0.625, 0.1308], ["Si", 0.375, 0.875, 0.1308], ["Si", 0.625, 0.125, 0.1308], ["Si", 0.875, 0.375, 0.1308], ["Si", 0.625, 0.625, 0.1308], ["Si", 0.875, 0.875, 0.1308], ["Si", 0.0036, 0.9957, 0.0858], ["Si", 0.2555, 0.2465, 0.088], ["Si", 0.0019, 0.4982, 0.0862], ["Si", 0.2545, 0.7499, 0.0859], ["Si", 0.5076, 0.9924, 0.0861], ["Si", 0.757, 0.2432, 0.0869], ["Si", 0.4983, 0.5006, 0.0886], ["Si", 0.7576, 0.7456, 0.0875], ["Si", 0.1356, 0.3747, 0.0449], ["Si", 0.3812, 0.1199, 0.045], ["Si", 0.1347, 0.8758, 0.0407], ["Si", 0.381, 0.6239, 0.0423], ["Si", 0.6294, 0.3766, 0.0489], ["Si", 0.8794, 0.1167, 0.0403], ["Si", 0.6407, 0.8683, 0.0422], ["Si", 0.8856, 0.6302, 0.0414], ["Si", 0.0291, 0.2349, 0.0029], ["Si", 0.2369, 0.0275, 0.9979], ["Si", 0.0196, 0.7486, 0.9952], ["Si", 0.2351, 0.5188, 0.9999], ["Si", 0.5084, 0.2505, 0.0064], ["Si", 0.7896, 0.956, 0.9938], ["Si", 0.5272, 0.7296, 0.0002], ["Si", 0.7309, 0.52, 0.0059], ["Hf", 0.9437, 0.0267, 0.5454], ["La", 0.1676, 0.1065, 0.7609], ["Hf", 0.1579, 0.7725, 0.8212], ["O", 0.3234, 0.773, 0.7071], ["O", 0.7526, 0.3078, 0.6254], ["O", 0.9294, 0.8264, 0.5517], ["O", 0.7101, 0.2308, 0.4849], ["O", 0.7824, 0.399, 0.7917], ["O", 0.2778, 0.4892, 0.6358], ["O", 0.738, 0.9971, 0.9468], ["O", 0.8365, 0.9205, 0.8481], ["O", 0.4888, 0.0521, 0.4882], ["O", 0.9376, 0.4941, 0.7354], ["Hf", 0.6875, 0.7927, 0.8444], ["Hf", 0.3076, 0.2947, 0.6644], ["Hf", 0.9404, 0.5499, 0.8311], ["Hf", 0.4173, 0.327, 0.9137], ["O", 0.4788, 0.8496, 0.6244], ["O", 0.6279, 0.6185, 0.45], ["O", 0.2647, 0.683, 0.8732], ["La", 0.7872, 0.2278, 0.94], ["O", 0.4195, 0.3376, 0.9777], ["Hf", 0.3408, 0.5897, 0.6924], ["O", 0.0347, 0.3879, 0.8054], ["Hf", 0.9369, 0.8547, 0.9019], ["O", 0.2501, 0.2448, 0.8998], ["O", 0.2222, 0.9049, 0.6405], ["O", 0.3003, 0.4008, 0.7187], ["Hf", 0.1186, 0.5323, 0.6008], ["O", 0.4538, 0.5722, 0.742], ["O", 0.7524, 0.0131, 0.5489], ["O", 0.0699, 0.6956, 0.6377], ["O", 0.5941, 0.4021, 0.8991], ["O", 0.8801, 0.3804, 0.4524], ["Hf", 0.6027, 0.7407, 0.6488], ["Hf", 0.4514, 0.8068, 0.7544], ["La", 0.5151, 0.9878, 0.9283], ["O", 0.9549, 0.991, 0.4823], ["O", 0.9968, 0.1874, 0.5658], ["O", 0.629, 0.6208, 0.9817], ["O", 0.3331, 0.7332, 0.8], ["Hf", 0.4375, 0.3646, 0.7701], ["O", 0.1197, 0.6163, 0.9901], ["O", 0.3175, 0.0138, 0.8577], ["O", 0.5586, 0.3363, 0.7228], ["O", 0.0613, 0.7648, 0.942], ["Hf", 0.9015, 0.3013, 0.7527], ["O", 0.4936, 0.1774, 0.8868], ["O", 0.4385, 0.9791, 0.7721], ["O", 0.8031, 0.4806, 0.8721], ["O", 0.5635, 0.2336, 0.8042], ["Hf", 0.9621, 0.6121, 0.6855], ["La", 0.6792, 0.5818, 0.7526], ["O", 0.5689, 0.0854, 0.6588], ["O", 0.3901, 0.0843, 0.5845], ["O", 0.5603, 0.6573, 0.8764], ["O", 0.4599, 0.4631, 0.473], ["O", 0.1284, 0.6903, 0.5587], ["O", 0.0091, 0.6946, 0.8678], ["O", 0.7757, 0.7379, 0.9014], ["O", 0.0897, 0.9127, 0.8605], ["O", 0.1302, 0.1307, 0.989], ["La", 0.9828, 0.1714, 0.6466], ["O", 0.1559, 0.884, 0.7677], ["O", 0.1414, 0.969, 0.5512], ["O", 0.5988, 0.7734, 0.712], ["O", 0.029, 0.5664, 0.4728], ["O", 0.7264, 0.7628, 0.6033], ["O", 0.3254, 0.2302, 0.7999], ["La", 0.3659, 0.8097, 0.5388], ["La", 0.2118, 0.1984, 0.5519], ["O", 0.2691, 0.4994, 0.949], ["O", 0.9677, 0.7763, 0.7104], ["O", 0.7703, 0.4577, 0.9605], ["Hf", 0.1336, 0.467, 0.7537], ["O", 0.3536, 0.4465, 0.8706], ["O", 0.3698, 0.8666, 0.457], ["O", 0.4123, 0.3528, 0.5511], ["O", 0.5693, 0.7287, 0.7979], ["O", 0.4764, 0.8015, 0.9595], ["O", 0.964, 0.9817, 0.6135], ["O", 0.8007, 0.6649, 0.8105], ["O", 0.3804, 0.5972, 0.5575], ["O", 0.3286, 0.1292, 0.6879], ["O", 0.0779, 0.2937, 0.7276], ["O", 0.9754, 0.0468, 0.9083], ["O", 0.7903, 0.2082, 0.8628], ["Hf", 0.132, 0.851, 0.7031], ["O", 0.8996, 0.8592, 0.9788], ["Hf", 0.7273, 0.8317, 0.5459], ["O", 0.1753, 0.2478, 0.6255], ["O", 0.5926, 0.1711, 0.9737], ["Hf", 0.3142, 0.48, 0.5105], ["Hf", 0.6916, 0.5659, 0.9124], ["O", 0.1531, 0.5956, 0.7078], ["Hf", 0.7989, 0.4803, 0.6122], ["O", 0.5759, 0.9454, 0.8539], ["Hf", 0.9199, 0.09, 0.8439], ["Hf", 0.9735, 0.6641, 0.5228], ["Hf", 0.0886, 0.854, 0.5989], ["Hf", 0.1922, 0.3473, 0.8465], ["O", 0.9183, 0.5476, 0.5656], ["O", 0.2751, 0.6634, 0.4819], ["O", 0.0972, 0.1701, 0.8444], ["O", 0.5431, 0.4718, 0.8109], ["Hf", 0.6717, 0.3435, 0.8395], ["O", 0.2813, 0.0031, 0.9482], ["O", 0.0849, 0.4712, 0.8794], ["O", 0.9856, 0.4612, 0.6395], ["O", 0.7764, 0.5859, 0.6664], ["O", 0.1316, 0.128, 0.4543], ["O", 0.4763, 0.3247, 0.6393], ["La", 0.581, 0.1706, 0.5364], ["Hf", 0.4617, 0.0823, 0.8255], ["Hf", 0.1785, 0.0654, 0.8933], ["O", 0.5587, 0.8156, 0.5276], ["O", 0.9705, 0.2934, 0.9608], ["Hf", 0.4648, 0.4754, 0.5966], ["O", 0.9332, 0.1395, 0.7825], ["O", 0.0801, 0.6254, 0.7931], ["Hf", 0.1503, 0.6097, 0.9147], ["O", 0.276, 0.4653, 0.7981], ["O", 0.4881, 0.5981, 0.6505], ["O", 0.6384, 0.5062, 0.5846], ["O", 0.8059, 0.2345, 0.7043], ["O", 0.8028, 0.7331, 0.4906], ["Hf", 0.4015, 0.0111, 0.6406], ["O", 0.0818, 0.0244, 0.7003], ["Hf", 0.4175, 0.603, 0.837], ["O", 0.2601, 0.3088, 0.4818], ["O", 0.1697, 0.4326, 0.551], ["Hf", 0.6354, 0.2462, 0.6731]]}, "structure_after_r2scan": {"lattice_angstrom": [[10.88, 0.0, 0.0], [0.0, 10.88, 0.0], [0.0, 0.0, 31.19]], "sites_fractional": [["Si", 0.0193, 0.0302, 0.4373], ["Si", 0.221, 0.2401, 0.4361], ["Si", 0.971, 0.4848, 0.4322], ["Si", 0.2787, 0.7508, 0.4356], ["Si", 0.4627, 0.9833, 0.4408], ["Si", 0.7689, 0.2767, 0.4388], ["Si", 0.5205, 0.5195, 0.4304], ["Si", 0.73, 0.718, 0.4399], ["Si", 0.1196, 0.3789, 0.3916], ["Si", 0.3676, 0.1265, 0.3947], ["Si", 0.1229, 0.8695, 0.3985], ["Si", 0.3832, 0.6278, 0.3872], ["Si", 0.6277, 0.3718, 0.392], ["Si", 0.8756, 0.1318, 0.3941], ["Si", 0.6247, 0.8796, 0.401], ["Si", 0.8662, 0.6257, 0.3902], ["Si", 0.9984, 0.2511, 0.3479], ["Si", 0.2457, 0.9965, 0.3506], ["Si", 0.0, 0.7514, 0.3503], ["Si", 0.2499, 0.5005, 0.3483], ["Si", 0.498, 0.2471, 0.3499], ["Si", 0.7491, 0.0004, 0.3521], ["Si", 0.5088, 0.7595, 0.3488], ["Si", 0.7463, 0.4977, 0.3472], ["Si", 0.125, 0.125, 0.3052], ["Si", 0.375, 0.375, 0.3052], ["Si", 0.125, 0.625, 0.3052], ["Si", 0.375, 0.875, 0.3052], ["Si", 0.625, 0.125, 0.3052], ["Si", 0.875, 0.375, 0.3052], ["Si", 0.625, 0.625, 0.3052], ["Si", 0.875, 0.875, 0.3052], ["Si", 0.0, 0.0, 0.2616], ["Si", 0.25, 0.25, 0.2616], ["Si", 0.0, 0.5, 0.2616], ["Si", 0.25, 0.75, 0.2616], ["Si", 0.5, 0.0, 0.2616], ["Si", 0.75, 0.25, 0.2616], ["Si", 0.5, 0.5, 0.2616], ["Si", 0.75, 0.75, 0.2616], ["Si", 0.125, 0.375, 0.218], ["Si", 0.375, 0.125, 0.218], ["Si", 0.125, 0.875, 0.218], ["Si", 0.375, 0.625, 0.218], ["Si", 0.625, 0.375, 0.218], ["Si", 0.875, 0.125, 0.218], ["Si", 0.625, 0.875, 0.218], ["Si", 0.875, 0.625, 0.218], ["Si", 0.0, 0.25, 0.1744], ["Si", 0.25, 0.0, 0.1744], ["Si", 0.0, 0.75, 0.1744], ["Si", 0.25, 0.5, 0.1744], ["Si", 0.5, 0.25, 0.1744], ["Si", 0.75, 0.0, 0.1744], ["Si", 0.5, 0.75, 0.1744], ["Si", 0.75, 0.5, 0.1744], ["Si", 0.125, 0.125, 0.1308], ["Si", 0.375, 0.375, 0.1308], ["Si", 0.125, 0.625, 0.1308], ["Si", 0.375, 0.875, 0.1308], ["Si", 0.625, 0.125, 0.1308], ["Si", 0.875, 0.375, 0.1308], ["Si", 0.625, 0.625, 0.1308], ["Si", 0.875, 0.875, 0.1308], ["Si", 0.0026, 0.996, 0.0857], ["Si", 0.2534, 0.2476, 0.0876], ["Si", 0.0007, 0.4988, 0.0859], ["Si", 0.253, 0.75, 0.0855], ["Si", 0.5044, 0.9945, 0.0861], ["Si", 0.7546, 0.2447, 0.0868], ["Si", 0.4963, 0.5015, 0.0881], ["Si", 0.7559, 0.7464, 0.0873], ["Si", 0.1315, 0.3734, 0.0438], ["Si", 0.376, 0.1191, 0.044], ["Si", 0.1316, 0.8755, 0.04], ["Si", 0.3754, 0.6219, 0.0411], ["Si", 0.6258, 0.3762, 0.0479], ["Si", 0.8752, 0.1164, 0.0404], ["Si", 0.6345, 0.8684, 0.0426], ["Si", 0.8813, 0.6288, 0.0407], ["Si", 0.0231, 0.2337, 0.0022], ["Si", 0.2298, 0.0279, 0.9962], ["Si", 0.0116, 0.7513, 0.9948], ["Si", 0.2283, 0.5171, 0.9981], ["Si", 0.5019, 0.2516, 0.0057], ["Si", 0.7815, 0.9581, 0.9948], ["Si", 0.5208, 0.731, 0.0001], ["Si", 0.726, 0.52, 0.0047], ["Hf", 0.9297, 0.0324, 0.5439], ["La", 0.1447, 0.108, 0.7633], ["Hf", 0.1404, 0.7754, 0.8214], ["O", 0.3042, 0.7801, 0.7064], ["O", 0.7316, 0.3199, 0.6235], ["O", 0.9164, 0.8322, 0.5503], ["O", 0.7021, 0.2336, 0.4826], ["O", 0.7589, 0.3983, 0.7894], ["O", 0.2612, 0.4977, 0.6342], ["O", 0.7323, 0.996, 0.9467], ["O", 0.8188, 0.9224, 0.8479], ["O", 0.4813, 0.0514, 0.4867], ["O", 0.9185, 0.498, 0.7336], ["Hf", 0.671, 0.7937, 0.844], ["Hf", 0.2923, 0.3017, 0.6638], ["Hf", 0.9256, 0.5537, 0.832], ["Hf", 0.3951, 0.3319, 0.9138], ["O", 0.4649, 0.8556, 0.6225], ["O", 0.6225, 0.6171, 0.449], ["O", 0.2463, 0.6823, 0.8726], ["La", 0.7797, 0.231, 0.9398], ["O", 0.41, 0.3371, 0.9774], ["Hf", 0.3232, 0.5975, 0.6917], ["O", 0.0154, 0.3921, 0.8041], ["Hf", 0.9165, 0.8583, 0.9033], ["O", 0.2291, 0.2484, 0.8987], ["O", 0.2079, 0.9121, 0.6388], ["O", 0.2823, 0.4081, 0.7175], ["Hf", 0.1033, 0.5398, 0.5992], ["O", 0.4362, 0.5809, 0.7408], ["O", 0.7382, 0.0172, 0.5467], ["O", 0.0552, 0.7023, 0.6365], ["O", 0.5724, 0.4068, 0.8983], ["O", 0.8747, 0.3808, 0.4508], ["Hf", 0.5886, 0.7466, 0.6479], ["Hf", 0.4345, 0.8138, 0.7536], ["La", 0.5078, 0.9917, 0.9301], ["O", 0.9466, 0.9987, 0.4811], ["O", 0.9803, 0.1938, 0.5642], ["O", 0.6218, 0.621, 0.9815], ["O", 0.3167, 0.7402, 0.7999], ["Hf", 0.4175, 0.3691, 0.7695], ["O", 0.1129, 0.6155, 0.9872], ["O", 0.2899, 0.0212, 0.8529], ["O", 0.5383, 0.3396, 0.7219], ["O", 0.0455, 0.7651, 0.9413], ["Hf", 0.8816, 0.3041, 0.7519], ["O", 0.4681, 0.1779, 0.8878], ["O", 0.4228, 0.9857, 0.7715], ["O", 0.7806, 0.4842, 0.8699], ["O", 0.5376, 0.2388, 0.8049], ["Hf", 0.9449, 0.6178, 0.6844], ["La", 0.662, 0.5871, 0.7524], ["O", 0.5549, 0.0942, 0.655], ["O", 0.3729, 0.0867, 0.5818], ["O", 0.5438, 0.66, 0.8742], ["O", 0.4467, 0.4662, 0.4708], ["O", 0.1159, 0.698, 0.5574], ["O", 0.9913, 0.6964, 0.8684], ["O", 0.758, 0.7394, 0.9013], ["O", 0.0733, 0.912, 0.862], ["O", 0.122, 0.1294, 0.9851], ["La", 0.968, 0.1773, 0.6464], ["O", 0.1358, 0.8856, 0.7673], ["O", 0.1267, 0.9762, 0.5501], ["O", 0.5801, 0.7831, 0.7103], ["O", 0.0208, 0.5672, 0.4723], ["O", 0.7133, 0.7738, 0.6028], ["O", 0.2974, 0.2402, 0.7984], ["La", 0.3558, 0.8167, 0.537], ["La", 0.1956, 0.2061, 0.5507], ["O", 0.258, 0.4942, 0.9465], ["O", 0.9491, 0.7835, 0.708], ["O", 0.7633, 0.4609, 0.9581], ["Hf", 0.1142, 0.4712, 0.7525], ["O", 0.3356, 0.4464, 0.868], ["O", 0.3644, 0.8689, 0.4542], ["O", 0.3993, 0.3617, 0.5504], ["O", 0.5557, 0.739, 0.796], ["O", 0.4712, 0.8009, 0.9586], ["O", 0.9499, 0.9885, 0.6122], ["O", 0.7837, 0.6682, 0.8102], ["O", 0.3652, 0.6049, 0.556], ["O", 0.3158, 0.1356, 0.6852], ["O", 0.0588, 0.2962, 0.7269], ["O", 0.9564, 0.0519, 0.907], ["O", 0.7685, 0.2113, 0.8621], ["Hf", 0.1141, 0.8563, 0.7025], ["O", 0.8902, 0.8595, 0.9792], ["Hf", 0.7161, 0.8353, 0.5446], ["O", 0.159, 0.2573, 0.6248], ["O", 0.5863, 0.1725, 0.9725], ["Hf", 0.3025, 0.486, 0.509], ["Hf", 0.6724, 0.5682, 0.9122], ["O", 0.1342, 0.6008, 0.7071], ["Hf", 0.7822, 0.491, 0.6107], ["O", 0.5573, 0.9498, 0.8544], ["Hf", 0.8974, 0.0935, 0.8435], ["Hf", 0.9623, 0.6696, 0.5207], ["Hf", 0.074, 0.8605, 0.5976], ["Hf", 0.1745, 0.3486, 0.8449], ["O", 0.9011, 0.5557, 0.5633], ["O", 0.2648, 0.6689, 0.4799], ["O", 0.0751, 0.1723, 0.8438], ["O", 0.5247, 0.4775, 0.8094], ["Hf", 0.6509, 0.3491, 0.8391], ["O", 0.2728, 0.0018, 0.9461], ["O", 0.0657, 0.4734, 0.8782], ["O", 0.9677, 0.4704, 0.6377], ["O", 0.758, 0.5952, 0.6651], ["O", 0.1281, 0.1286, 0.4528], ["O", 0.4595, 0.3338, 0.6382], ["La", 0.5712, 0.1747, 0.534], ["Hf", 0.4451, 0.0824, 0.8268], ["Hf", 0.16, 0.0688, 0.8932], ["O", 0.549, 0.8148, 0.5255], ["O", 0.9624, 0.2951, 0.9606], ["Hf", 0.4485, 0.4851, 0.596], ["O", 0.912, 0.1422, 0.7819], ["O", 0.0607, 0.6301, 0.7927], ["Hf", 0.1324, 0.6093, 0.9146], ["O", 0.2573, 0.4748, 0.7964], ["O", 0.4693, 0.6074, 0.6498], ["O", 0.621, 0.5238, 0.5845], ["O", 0.79, 0.2399, 0.702], ["O", 0.7944, 0.7373, 0.4885], ["Hf", 0.386, 0.0165, 0.6384], ["O", 0.0668, 0.03, 0.6998], ["Hf", 0.3971, 0.6064, 0.8365], ["O", 0.251, 0.311, 0.4811], ["O", 0.1553, 0.4404, 0.5495], ["Hf", 0.6179, 0.2536, 0.6714]]}, "definitions": "The barrier for holes is the channel's valence edge less the insulator's, and that for electrons is the insulator's conduction edge less the channel's. By our own rule, the glass's valence edge passes over one filled level for every 20 anions, which in oxides usually puts it 0.2 to 0.7 eV under the highest, and with nitrogen can put it further. Its conduction edge passes over up to as many empty levels that are spread over fewer than ten atoms.", "run_times": ["r²SCAN and HSE06 on the channel's crystal in our DFT code (8 atoms): 26 s on 16 vCPUs (Intel Xeon).", "melt, quench and vibrations of the glass with PET-MAD, 6 runs (87 atoms): 775 to 842 s each on 4 vCPUs (Intel Xeon).", "r²SCAN relaxation of the glass in our DFT code, 6 runs (87 atoms): 113 to 552 s each on 16 vCPUs (AMD EPYC, Intel Xeon).", "levels of the glass in our DFT code, once with HSE06 and twice with dielectric-dependent PBE0, 6 runs (87 atoms): 281 to 565 s each on 16 vCPUs (AMD EPYC).", "melt and quench of the insulator on the channel with PET-MAD, 10 runs (220 atoms): 549 to 1,159 s each on 16 vCPUs (AMD EPYC).", "r²SCAN relaxation of the stack in our DFT code, 10 runs (220 atoms): 213 to 543 s each on 16 vCPUs (AMD EPYC, Intel Xeon)."]}